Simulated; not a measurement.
{"step": "SiClI3* → SiI3* + Cl*", "face": "CoSi₂(110)", "about": "Part of a network of reactions for the thermal atomic layer deposition of CoSi2 on itself. The slab was cut from the crystal at rev-vdW-DF2's lattice (a = 5.349 Å), and is 7.6 Å thick, with its lowest 60% of atoms held and Co and Si outermost. In rev-vdW-DF2 its surface energy is 16% above that of the lowest face that was tried, (111), at chemical potentials midway between those of the film's equilibria with its two neighbouring solids. In rev-vdW-DF2's tests of this slab with Cl, CO and an adatom, a finer k-mesh than the energies' moved an energy of adsorption by up to 0.03 eV (1.8%), a wider cell (where the site was the same) by 0.02 eV (1.3%), and more held layers by 0.03 eV (1.8%), where the percentages are of those energies' mean size.", "method": "Plane-wave PAW DFT in our DFT code. rev-vdW-DF2 made the structures and vibrations, from starts that learned potentials proposed, and r²SCAN+rVV10, optB88-vdW and RPBE are single points on those structures. optB88-vdW is close kin to rev-vdW-DF2, so their agreement shows little, and RPBE has no dispersion, so it binds large fragments too weakly. A star marks what is adsorbed. Each fragment is alone in its cell on a clean face, where a film that grows is crowded and rough. Energies are electronic, with no zero-point energy unless they say so. The slab is Co30Si60, with its lowest 54 atoms held, in a cell of 1.21 nm² by 27.5 Å, with a dipole correction. Its k-mesh is 2×2 shifted for structures and 3×3 shifted for energies, which are extrapolated from a Gaussian smearing of 0.2 eV. Each energy had a search for lower electronic states. rev-vdW-DF2's also tested for a magnet, and the other methods have spin only where it found one. Wavenumbers are with the slab held still, so by the reduced mass the stretch of a bond to one of its atoms is too low, by up to about half where that atom is much the lighter. Reactants and products are each at their lowest found, and apart, from runs that aren't among those timed here. For a metal complex that any cycle doses, a whole silane, H2, O2, O3 and N2O, that is only among the forms in which it lands from the gas. Free molecules and solids were relaxed in rev-vdW-DF2 too, in cells and meshes of their own, and each method has one cutoff for them and the slab. Atoms count as bonded within 1.22 times the sum of their covalent radii plus 0.1 Å, and hollows of different stacking aren't told apart.", "search": "The learned potential PET-MAD began 18 scans and 40 guesses with the bonds half made, and refined the lowest, which it also tried at 24 other places. Another learned potential climbed from 32 copies of the lowest tops. DFT tried 2 of the lowest paths, and a lower one may exist. Moves between sites and conformers are taken to be faster than the step. One calculator jumped between all these structures, which is the likely cause of any warning on its trajectory's energy.", "known_errors": ["Against 15 barriers of small molecules on Ru, Rh, Ir and NiAl, derived from measurements (three are those of functionals that match molecular beams, one of them RPBE), the mean absolute error was 0.41 eV (46% of the mean size) in rev-vdW-DF2, 0.50 (55%) in r²SCAN+rVV10, 0.35 (39%) in optB88-vdW and 0.16 (18%) in RPBE. On average rev-vdW-DF2 put the 7 from the gas 0.56 eV (77%) too low, the 5 splittings on the surface 0.29 eV (31%) too low and the 3 recombinations 0.28 eV (22%) too high. In rev-vdW-DF2, 29 differences between them of over 0.2 eV (0.87 on average) were 58% off, and 86% had the right sign. So rev-vdW-DF2 missed our pass mark (0.2 eV and 25%, with differences under 50% off and 85% right in sign). RPBE met it. Trends between faces are barely tested. No measured case had a halogen, a precursor or a large ligand, or was on Mo or a silicide.", "A random 162 steps were searched again on PET-MAD alone, about three times as hard and from another seed. In rev-vdW-DF2 its top was over 0.1 eV lower (about 14% of a typical barrier) in 24, and that much higher in 11. Only 10 of the lower ones were converged saddles that lead to the products, and those were at most 0.5 eV lower.", "As a test of the program alone, VASP made r²SCAN+rVV10 single points on the same structures for 1099 steps of smaller fragments without spin. Its barriers differed from our DFT code's by a mean 0.004 eV (0.6% of their mean size), and by at most 0.03."], "outcome": "The top is a saddle that was converged on DFT's forces, with a negative curvature along its mode. DFT relaxations from its two sides gave the structures before and after it. Those could stop at 0.05 eV/Å, so either may be a shelf and no true minimum.", "top_above_the_reactants_eV": {"rev-vdW-DF2": 0.49, "r²SCAN+rVV10": 0.73, "optB88-vdW": 0.47, "RPBE": 0.48, "range": "0.26 eV, 48% of their mean size (0.26 eV without RPBE)"}, "top_above_the_free_molecule_eV": {"rev-vdW-DF2": -0.66, "r²SCAN+rVV10": -0.51, "optB88-vdW": -0.73, "RPBE": 0.65, "range": "1.38 eV, 216% of their mean size (0.22 eV without RPBE)", "signs": "differ, but only by RPBE's"}, "reaction_energy_eV": {"rev-vdW-DF2": -1.12, "r²SCAN+rVV10": -1.26, "optB88-vdW": -1.05, "RPBE": -0.96, "range": "0.30 eV, 27% of their mean size (0.21 eV without RPBE)", "signs": "agree"}, "rates": {"about": "By transition-state theory, at kT/h over the highest in free energy of the top and the two sides, with no tunnelling, diffusion or count of equivalent paths. Where two fragments meet, a constant is per site, and is to be multiplied by both coverages. The adsorbate's atoms vibrate harmonically on a rigid slab, with imaginary modes and those under 50 cm⁻¹ raised to that, which understates the entropy of what is loosely bound.", "°C": [200, 300, 400], "forward": {"rev-vdW-DF2_zero_point_change_to_the_top_eV": -0.03, "rev-vdW-DF2_prefactor_over_the_top_at_300_°C_per_s": "7.6e+12", "log10_rate_constant_per_s": {"rev-vdW-DF2": [8.0, 8.9, 9.5], "r²SCAN+rVV10": [5.4, 6.7, 7.7], "optB88-vdW": [8.1, 9.0, 9.6], "RPBE": [8.1, 9.0, 9.6], "range": [2.7, 2.3, 1.9], "range_without_RPBE": [2.7, 2.3, 1.9]}}, "backward": {"rev-vdW-DF2_zero_point_change_to_the_top_eV": -0.02, "rev-vdW-DF2_prefactor_over_the_top_at_300_°C_per_s": "9.9e+12", "log10_rate_constant_per_s": {"rev-vdW-DF2": [-4.0, -1.0, 1.1], "r²SCAN+rVV10": [-8.1, -4.4, -1.8], "optB88-vdW": [-3.0, -0.2, 1.8], "RPBE": [-2.2, 0.5, 2.4], "range": [5.9, 4.9, 4.2], "range_without_RPBE": [5.1, 4.2, 3.6]}}, "from_the_gas": {"about": "Of an ideal gas that is trapped at every collision, and then either leaves or takes this step, on 15 sites a nm².", "collisions_per_site_and_s_at_10_Pa": [3800.0, 3500.0, 3200.0], "log10_chance_per_collision": {"rev-vdW-DF2": [0.0, 0.0, -0.1], "r²SCAN+rVV10": [-0.1, -0.3, -0.7], "optB88-vdW": [0.0, 0.0, 0.0], "RPBE": [-11.6, -10.2, -9.2], "range": [11.6, 10.2, 9.2], "range_without_RPBE": [0.1, 0.3, 0.7]}}}, "in_rev-vdW-DF2": {"apart": {"SiClI3*": "I to 1 Co (×2)", "Cl*": "Cl to 1 Co and 1 Si", "SiI3*": "I to 1 Co; Si to 1 Co and 1 Si; I to 1 Si"}, "along_the_path": {"before": {"eV_against_the_top_on_the_structures_mesh": -0.39, "parting_Cl1–Si2_Å": 2.05, "bonded": "I to 1 Co (×2)"}, "top": {"eV_against_the_top_on_the_structures_mesh": 0.0, "parting_Cl1–Si2_Å": 2.4, "bonded": "Cl to 1 Si; I to 1 Co (×2)"}, "after": {"eV_against_the_top_on_the_structures_mesh": -0.39, "parting_Cl1–Si2_Å": 3.28, "bonded": "Cl to 2 Si; I to 1 Co (×2)"}}, "at_the_top": {"bonds_to_the_slab_Å": {"Cl1–Si(s)": [2.57], "I3–Co(s)": [2.62], "I4–Co(s)": [2.63]}, "own_bonds_Å": {"Cl1–Si2": 2.4, "Si2–I3": 2.63, "Si2–I4": 2.63, "Si2–I5": 2.53}, "bader_charge_e": -0.39, "bader_charges_e": {"Cl1": -0.58, "Si2": 1.02, "I3": -0.24, "I4": -0.24, "I5": -0.35}, "work_function_eV": {"clean": 5.09, "with_it": 5.0}, "d_band_centre_of_the_bonded_atoms_when_clean_eV": -1.17, "largest_move_of_a_slab_atom_Å": 0.16, "wavenumbers_cm-1": "149i 20 21 30 32 39 57 74 80 96 97 110 248 270 325", "structure_Å": "Cl1 0.00 0.00 2.20; Si2 -1.80 -0.64 3.65; I3 -3.76 0.84 2.71; I4 -2.40 -3.02 2.71; I5 -2.11 -0.76 6.16; Si(s) 1.13 0.38 -0.07; Co(s) -3.45 0.77 0.11; Co(s) -2.18 -2.78 0.10"}}, "notes": ["SiClI3* is taken as it lands from the gas, with no full bond from its Si to the slab. A form with one may be much lower, and may be the one in which it lands on another face.", "In RPBE the reactant lies above the free molecule at this structure, so that method's rates here mean little."], "run_times": ["a search for a fragment's poses with the learned potential PET-MAD (95 atoms): 876 s on 16 vCPUs (AMD EPYC).", "a search for a step's saddles with the learned potential PET-MAD (95 atoms): 2,193 s on 16 vCPUs (AMD EPYC).", "rev-vdW-DF2 search for a saddle and its ends in our DFT code, with the learned potential PET-MAD choosing the steps (95 atoms): 1,017 s on 16 vCPUs (AMD EPYC).", "rev-vdW-DF2 relaxation of a slab in our DFT code (90 atoms): 25 s on 16 vCPUs (AMD EPYC).", "rev-vdW-DF2 single point on a slab in our DFT code, with a search for lower electronic states, 3 runs (90 to 95 atoms): 54 to 1,345 s each on 16 vCPUs (Intel Xeon).", "r²SCAN+rVV10 single point on a slab in our DFT code, with a search for lower electronic states, 2 runs (90 to 95 atoms): 196 to 262 s each on 16 vCPUs (AMD EPYC, Intel Xeon).", "optB88-vdW single point on a slab in our DFT code, with a search for lower electronic states, 2 runs (90 to 95 atoms): 59 to 86 s each on 16 vCPUs (AMD EPYC).", "RPBE single point on a slab in our DFT code, with a search for lower electronic states, 2 runs (90 to 95 atoms): 65 to 101 s each on 16 vCPUs (AMD EPYC, Intel Xeon).", "searches for saddles and their ends with a learned potential, and not DFT (95 atoms): 23 s on one shared H100.", "rev-vdW-DF2 force constants of an adsorbate by finite differences in our DFT code (95 atoms): 821 s on 16 vCPUs (Intel Xeon)."]}